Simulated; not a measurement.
{"series": "A free film of rock salt (Fm-3m) AlN with (100) faces, 8 layers of cations thick, in a 2×2 cell, at its crystal's own lattice, with both faces ended alike", "what_changes": "the ending", "about": "These values are gathered from the members' own records, and the series may have further members that aren't given here. A pair of members is compared in the methods that have both. The methods disagree on it if two put it in opposite orders, each by more than any stated margin, and it's otherwise too close to tell if one is within that margin. Signs are counted likewise. A percentage is null where the mean size is within the margin. Agreement between methods doesn't show that they're right.", "quantities": [{"quantity": "the mean surface energy of its two faces, against free H2O at 0 K, in J/m²", "methods_and_checks": ["Single points, in VASP unless another code is named, on r²SCAN+rVV10 structures that the learned potential PET-MAD searched, at 0 K with static nuclei. One-shot HSE06 is HSE06's energy and levels on r²SCAN+rVV10's orbitals, without self-consistency. r²SCAN+rVV10's adsorption energies of water, with no vibrations, against 10 heats measured on oxides' powders: 39% off on average (our mark is 25%), and 10 are too large in size; the changes between them are 59% off (mark 50%), and 26 of 33 go the right way. This missed our marks. r²SCAN+rVV10's adsorption energies of water and ammonia, with no vibrations, against 6 from thermal desorption off single faces of TiO2 and MgO: 24% off on average (our mark is 25%), and 5 are too large in size; the changes between them are 40% off (mark 50%), and 6 of 6 go the right way. This met our marks. r²SCAN+rVV10's surface energies with water, against 7 measured on powders: 62% off on average (our mark is 25%), and 0 are too large in size; the changes between them are 92% off (mark 50%), and 13 of 17 go the right way. This missed our marks. A search with twice the effort, from another seed, found a lower form, by over 0.02 J/m², in 3 of 34 films with an ending or moved ions that keep their phase. The largest gain was 0.09 J/m², or 8% of their mean surface energy. The records give the forms so found, but a film with no such start may have missed as much."], "members": [{"member": "2 × (H2O taken up) on each face", "note": "A film that we count as having left this phase is 0.12 J/m² lower in r²SCAN+rVV10. Any faces with which it leaves its phase are passed over, so its faces needn't be those that it has at other thicknesses.", "r²SCAN+rVV10": -0.547, "r²SCAN": -0.732, "PBEsol": -0.41, "LDA": -0.615, "one-shot HSE06": -0.528}, {"member": "3 × (H2O taken up) on each face", "note": "A film that we count as having left this phase is 0.40 J/m² lower in r²SCAN+rVV10. Any faces with which it leaves its phase are passed over, so its faces needn't be those that it has at other thicknesses.", "r²SCAN+rVV10": -1.19, "r²SCAN": -1.265, "PBEsol": -1.1, "LDA": -1.465, "one-shot HSE06": -0.961}], "agreement": {"margin": 0.02, "all methods": {"on_each_member's_sign": {"agree": 2, "disagree": 0}, "on_each_pair's_order": {"agree": 1, "disagree": 0}}, "r²SCAN against r²SCAN+rVV10": {"on_each_member's_sign": {"agree": 2, "disagree": 0}, "on_each_pair's_order": {"agree": 1, "disagree": 0}, "mean_difference": -0.13, "mean_absolute_difference_as_percent_of_the_mean_size": 15.0, "mean_absolute_difference_in_changes_between_members_as_percent_of_their_mean_size": 17.1}, "PBEsol against r²SCAN+rVV10": {"on_each_member's_sign": {"agree": 2, "disagree": 0}, "on_each_pair's_order": {"agree": 1, "disagree": 0}, "mean_difference": 0.113, "mean_absolute_difference_as_percent_of_the_mean_size": 13.1, "mean_absolute_difference_in_changes_between_members_as_percent_of_their_mean_size": 7.3}, "LDA against r²SCAN+rVV10": {"on_each_member's_sign": {"agree": 2, "disagree": 0}, "on_each_pair's_order": {"agree": 1, "disagree": 0}, "mean_difference": -0.172, "mean_absolute_difference_as_percent_of_the_mean_size": 19.7, "mean_absolute_difference_in_changes_between_members_as_percent_of_their_mean_size": 32.2}, "one-shot HSE06 against r²SCAN+rVV10": {"on_each_member's_sign": {"agree": 2, "disagree": 0}, "on_each_pair's_order": {"agree": 1, "disagree": 0}, "mean_difference": 0.124, "mean_absolute_difference_as_percent_of_the_mean_size": 14.3, "mean_absolute_difference_in_changes_between_members_as_percent_of_their_mean_size": 32.7}}}, {"quantity": "the film's energy over the compound's usual crystal, against free H2O at 0 K, in meV per cation", "methods_and_checks": ["Single points, in VASP unless another code is named, on r²SCAN+rVV10 structures that the learned potential PET-MAD searched, at 0 K with static nuclei. One-shot HSE06 is HSE06's energy and levels on r²SCAN+rVV10's orbitals, without self-consistency. r²SCAN+rVV10's adsorption energies of water, with no vibrations, against 10 heats measured on oxides' powders: 39% off on average (our mark is 25%), and 10 are too large in size; the changes between them are 59% off (mark 50%), and 26 of 33 go the right way. This missed our marks. r²SCAN+rVV10's adsorption energies of water and ammonia, with no vibrations, against 6 from thermal desorption off single faces of TiO2 and MgO: 24% off on average (our mark is 25%), and 5 are too large in size; the changes between them are 40% off (mark 50%), and 6 of 6 go the right way. This met our marks. r²SCAN+rVV10's surface energies with water, against 7 measured on powders: 62% off on average (our mark is 25%), and 0 are too large in size; the changes between them are 92% off (mark 50%), and 13 of 17 go the right way. This missed our marks. A search with twice the effort, from another seed, found a lower form, by over 0.02 J/m², in 3 of 34 films with an ending or moved ions that keep their phase. The largest gain was 0.09 J/m², or 8% of their mean surface energy. The records give the forms so found, but a film with no such start may have missed as much."], "members": [{"member": "2 × (H2O taken up) on each face", "note": "A film that we count as having left this phase is 0.12 J/m² lower in r²SCAN+rVV10. Any faces with which it leaves its phase are passed over, so its faces needn't be those that it has at other thicknesses.", "r²SCAN+rVV10": 219.8, "r²SCAN": 238.3, "PBEsol": 155.3, "LDA": 110.1, "one-shot HSE06": 247.5}, {"member": "3 × (H2O taken up) on each face", "note": "A film that we count as having left this phase is 0.40 J/m² lower in r²SCAN+rVV10. Any faces with which it leaves its phase are passed over, so its faces needn't be those that it has at other thicknesses.", "r²SCAN+rVV10": 138.3, "r²SCAN": 170.8, "PBEsol": 67.8, "LDA": 2.4, "one-shot HSE06": 192.6}], "agreement": {"margin": 3.0, "all methods": {"on_each_member's_sign": {"agree": 1, "disagree": 0, "too_close_to_tell": 1}, "on_each_pair's_order": {"agree": 1, "disagree": 0}}, "r²SCAN against r²SCAN+rVV10": {"on_each_member's_sign": {"agree": 2, "disagree": 0}, "on_each_pair's_order": {"agree": 1, "disagree": 0}, "mean_difference": 25.5, "mean_absolute_difference_as_percent_of_the_mean_size": 14.2, "mean_absolute_difference_in_changes_between_members_as_percent_of_their_mean_size": 17.2}, "PBEsol against r²SCAN+rVV10": {"on_each_member's_sign": {"agree": 2, "disagree": 0}, "on_each_pair's_order": {"agree": 1, "disagree": 0}, "mean_difference": -67.5, "mean_absolute_difference_as_percent_of_the_mean_size": 37.7, "mean_absolute_difference_in_changes_between_members_as_percent_of_their_mean_size": 7.4}, "LDA against r²SCAN+rVV10": {"on_each_member's_sign": {"agree": 1, "disagree": 0, "too_close_to_tell": 1}, "on_each_pair's_order": {"agree": 1, "disagree": 0}, "mean_difference": -123.0, "mean_absolute_difference_as_percent_of_the_mean_size": 68.6, "mean_absolute_difference_in_changes_between_members_as_percent_of_their_mean_size": 32.1}, "one-shot HSE06 against r²SCAN+rVV10": {"on_each_member's_sign": {"agree": 2, "disagree": 0}, "on_each_pair's_order": {"agree": 1, "disagree": 0}, "mean_difference": 41.0, "mean_absolute_difference_as_percent_of_the_mean_size": 22.9, "mean_absolute_difference_in_changes_between_members_as_percent_of_their_mean_size": 32.6}}}, {"quantity": "the film's gap, in eV", "methods_and_checks": ["Single points, in VASP unless another code is named, on r²SCAN+rVV10 structures that the learned potential PET-MAD searched, at 0 K with static nuclei. One-shot HSE06 is HSE06's energy and levels on r²SCAN+rVV10's orbitals, without self-consistency. The crystals' ionisation energies in HSE06, one-shot or self-consistent, against 9 from photoemission on oxides and GaN: 7% off on average (our mark is 10%), and 3 are too large in size; the changes between them are 71% off (mark 50%), and 24 of 27 go the right way. This missed our marks. A search with twice the effort, from another seed, found a lower form, by over 0.02 J/m², in 3 of 34 films with an ending or moved ions that keep their phase. The largest gain was 0.09 J/m², or 8% of their mean surface energy. The records give the forms so found, but a film with no such start may have missed as much. With hydrogen on the faces, the levels depend on which of several nearly tied arrangements is lowest. In 33 of our first 94 watered films with several forms, those within 0.1 eV of each other differed by over 0.5 eV in the vacuum's step, and by up to 1.9 eV, or 30% of an ionisation energy. One-shot gaps are wider than self-consistent ones by 10% in TiO2, 32% in CeO2, and within 5% of them in our other compounds that had both."], "members": [{"member": "2 × (H2O taken up) on each face", "note": "A film that we count as having left this phase is 0.12 J/m² lower in r²SCAN+rVV10. Any faces with which it leaves its phase are passed over, so its faces needn't be those that it has at other thicknesses.", "r²SCAN+rVV10": 0.77, "one-shot HSE06": 1.31}, {"member": "3 × (H2O taken up) on each face", "note": "A film that we count as having left this phase is 0.40 J/m² lower in r²SCAN+rVV10. Any faces with which it leaves its phase are passed over, so its faces needn't be those that it has at other thicknesses.", "r²SCAN+rVV10": 3.61, "one-shot HSE06": 4.39}, {"member": "2 × (HF taken up) on each face", "note": "A film that we count as having left this phase is 1.45 J/m² lower in r²SCAN+rVV10. Any faces with which it leaves its phase are passed over, so its faces needn't be those that it has at other thicknesses.", "r²SCAN+rVV10": 3.3, "one-shot HSE06": 4.09}], "agreement": {"margin": 0.05, "one-shot HSE06 against r²SCAN+rVV10": {"on_each_member's_sign": {"agree": 3, "disagree": 0}, "on_each_pair's_order": {"agree": 3, "disagree": 0}, "mean_difference": 0.703, "mean_absolute_difference_as_percent_of_the_mean_size": 27.5, "mean_absolute_difference_in_changes_between_members_as_percent_of_their_mean_size": 8.8}}}, {"quantity": "the crystal's ionisation energy through the film's faces, as their mean, in eV", "methods_and_checks": ["Single points, in VASP unless another code is named, on r²SCAN+rVV10 structures that the learned potential PET-MAD searched, at 0 K with static nuclei. One-shot HSE06 is HSE06's energy and levels on r²SCAN+rVV10's orbitals, without self-consistency. The crystals' ionisation energies in HSE06, one-shot or self-consistent, against 9 from photoemission on oxides and GaN: 7% off on average (our mark is 10%), and 3 are too large in size; the changes between them are 71% off (mark 50%), and 24 of 27 go the right way. This missed our marks. A search with twice the effort, from another seed, found a lower form, by over 0.02 J/m², in 3 of 34 films with an ending or moved ions that keep their phase. The largest gain was 0.09 J/m², or 8% of their mean surface energy. The records give the forms so found, but a film with no such start may have missed as much. With hydrogen on the faces, the levels depend on which of several nearly tied arrangements is lowest. In 33 of our first 94 watered films with several forms, those within 0.1 eV of each other differed by over 0.5 eV in the vacuum's step, and by up to 1.9 eV, or 30% of an ionisation energy. One-shot gaps are wider than self-consistent ones by 10% in TiO2, 32% in CeO2, and within 5% of them in our other compounds that had both."], "members": [{"member": "2 × (H2O taken up) on each face", "note": "A film that we count as having left this phase is 0.12 J/m² lower in r²SCAN+rVV10. Any faces with which it leaves its phase are passed over, so its faces needn't be those that it has at other thicknesses.", "r²SCAN+rVV10": 1.31, "one-shot HSE06": 1.87}, {"member": "3 × (H2O taken up) on each face", "note": "A film that we count as having left this phase is 0.40 J/m² lower in r²SCAN+rVV10. Any faces with which it leaves its phase are passed over, so its faces needn't be those that it has at other thicknesses.", "r²SCAN+rVV10": 5.11, "one-shot HSE06": 5.66}, {"member": "2 × (HF taken up) on each face", "note": "A film that we count as having left this phase is 1.45 J/m² lower in r²SCAN+rVV10. Any faces with which it leaves its phase are passed over, so its faces needn't be those that it has at other thicknesses.", "r²SCAN+rVV10": 5.7, "one-shot HSE06": 6.26}], "agreement": {"margin": 0.05, "one-shot HSE06 against r²SCAN+rVV10": {"on_each_member's_sign": {"agree": 3, "disagree": 0}, "on_each_pair's_order": {"agree": 3, "disagree": 0}, "mean_difference": 0.557, "mean_absolute_difference_as_percent_of_the_mean_size": 13.8, "mean_absolute_difference_in_changes_between_members_as_percent_of_their_mean_size": 0.2}}}, {"quantity": "the energy of the change from the bare film, against free H2O at 0 K, in eV for each (H2O taken up)", "methods_and_checks": ["Single points, in VASP unless another code is named, on r²SCAN+rVV10 structures that the learned potential PET-MAD searched, at 0 K with static nuclei. One-shot HSE06 is HSE06's energy and levels on r²SCAN+rVV10's orbitals, without self-consistency. r²SCAN+rVV10's adsorption energies of water, with no vibrations, against 10 heats measured on oxides' powders: 39% off on average (our mark is 25%), and 10 are too large in size; the changes between them are 59% off (mark 50%), and 26 of 33 go the right way. This missed our marks. r²SCAN+rVV10's adsorption energies of water and ammonia, with no vibrations, against 6 from thermal desorption off single faces of TiO2 and MgO: 24% off on average (our mark is 25%), and 5 are too large in size; the changes between them are 40% off (mark 50%), and 6 of 6 go the right way. This met our marks. r²SCAN+rVV10's surface energies with water, against 7 measured on powders: 62% off on average (our mark is 25%), and 0 are too large in size; the changes between them are 92% off (mark 50%), and 13 of 17 go the right way. This missed our marks. A search with twice the effort, from another seed, found a lower form, by over 0.02 J/m², in 3 of 34 films with an ending or moved ions that keep their phase. The largest gain was 0.09 J/m², or 8% of their mean surface energy. The records give the forms so found, but a film with no such start may have missed as much."], "members": [{"member": "2 × (H2O taken up) on each face", "note": "A film that we count as having left this phase is 0.12 J/m² lower in r²SCAN+rVV10. Any faces with which it leaves its phase are passed over, so its faces needn't be those that it has at other thicknesses.", "r²SCAN+rVV10": -2.392, "r²SCAN": -2.303, "PBEsol": -1.948, "LDA": -2.355, "one-shot HSE06": -2.043}, {"member": "3 × (H2O taken up) on each face", "note": "A film that we count as having left this phase is 0.40 J/m² lower in r²SCAN+rVV10. Any faces with which it leaves its phase are passed over, so its faces needn't be those that it has at other thicknesses.", "r²SCAN+rVV10": -2.03, "r²SCAN": -1.895, "PBEsol": -1.765, "LDA": -2.144, "one-shot HSE06": -1.655}], "agreement": {"margin": 0.03, "all methods": {"on_each_member's_sign": {"agree": 2, "disagree": 0}, "on_each_pair's_order": {"agree": 1, "disagree": 0}}, "r²SCAN against r²SCAN+rVV10": {"on_each_member's_sign": {"agree": 2, "disagree": 0}, "on_each_pair's_order": {"agree": 1, "disagree": 0}, "mean_difference": 0.112, "mean_absolute_difference_as_percent_of_the_mean_size": 5.1, "mean_absolute_difference_in_changes_between_members_as_percent_of_their_mean_size": 12.7}, "PBEsol against r²SCAN+rVV10": {"on_each_member's_sign": {"agree": 2, "disagree": 0}, "on_each_pair's_order": {"agree": 1, "disagree": 0}, "mean_difference": 0.354, "mean_absolute_difference_as_percent_of_the_mean_size": 16.0, "mean_absolute_difference_in_changes_between_members_as_percent_of_their_mean_size": 49.4}, "LDA against r²SCAN+rVV10": {"on_each_member's_sign": {"agree": 2, "disagree": 0}, "on_each_pair's_order": {"agree": 1, "disagree": 0}, "mean_difference": -0.0385, "mean_absolute_difference_as_percent_of_the_mean_size": 3.4, "mean_absolute_difference_in_changes_between_members_as_percent_of_their_mean_size": 41.7}, "one-shot HSE06 against r²SCAN+rVV10": {"on_each_member's_sign": {"agree": 2, "disagree": 0}, "on_each_pair's_order": {"agree": 1, "disagree": 0}, "mean_difference": 0.362, "mean_absolute_difference_as_percent_of_the_mean_size": 16.4, "mean_absolute_difference_in_changes_between_members_as_percent_of_their_mean_size": 7.2}}}, {"quantity": "the mean surface stress, in N/m", "methods_and_checks": ["Single points, in VASP unless another code is named, on r²SCAN+rVV10 structures that the learned potential PET-MAD searched, at 0 K with static nuclei. One-shot HSE06 is HSE06's energy and levels on r²SCAN+rVV10's orbitals, without self-consistency. It hasn't been checked against measurements. A search with twice the effort, from another seed, found a lower form, by over 0.02 J/m², in 3 of 34 films with an ending or moved ions that keep their phase. The largest gain was 0.09 J/m², or 8% of their mean surface energy. The records give the forms so found, but a film with no such start may have missed as much."], "members": [{"member": "2 × (H2O taken up) on each face", "note": "A film that we count as having left this phase is 0.12 J/m² lower in r²SCAN+rVV10. Any faces with which it leaves its phase are passed over, so its faces needn't be those that it has at other thicknesses.", "r²SCAN+rVV10": -1.57}, {"member": "3 × (H2O taken up) on each face", "note": "A film that we count as having left this phase is 0.40 J/m² lower in r²SCAN+rVV10. Any faces with which it leaves its phase are passed over, so its faces needn't be those that it has at other thicknesses.", "r²SCAN+rVV10": 2.84}, {"member": "2 × (HF taken up) on each face", "note": "A film that we count as having left this phase is 1.45 J/m² lower in r²SCAN+rVV10. Any faces with which it leaves its phase are passed over, so its faces needn't be those that it has at other thicknesses.", "r²SCAN+rVV10": 0.86}]}]}